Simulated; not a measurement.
{"formula": "Sr2Pd6Ge", "space_group": "P-3m1", "property": "orbital make-up of the electronic states", "method": {"name": "r²SCAN, with Löwdin's projections of the states", "program": "our DFT code", "known_error": "In our tests on 61 crystals, our DFT code and VASP agreed within 0.05 eV on a centre and 1 point on a share nine times in ten, but another choice of orbitals often changes a share by 10 to 60% of itself, and typically moves a centre by 0.1 eV, or by 0.3 for an early metal's d and 0.7 for a metal's p."}, "notes": ["Our DFT code projects the states on free atoms' orbitals, made orthogonal by Löwdin's method, and our own script averages over energy, so counts and shares are approximate.", "A shell's centre is the mean energy of the middle 80% of its filled states, over all its element's atoms, and its marks are the means around their 10% and 90% points. Its count includes its share of the bonds, so a formally empty shell has one too.", "Energies are from the Fermi level, and states are counted down to −12 eV, or −17 for Ge 4s and Ge 4p. A shell may have gaps between its marks, so its centre is a mean and needn't be a level. Weight in a distant band can pull a mark far out, and the centre too.", "Densities of states are of both spins, and are converged to about 5%, except beside narrow peaks and in dips. Those at the Fermi level are averaged over about 0.1 eV, so beside a steep edge they take in its tail.", "The rest of the states lies in shells that aren't named, such as most elements' outer s, or in no orbital, as between the atoms. Most metals' empty p shells aren't projected on, so their neighbours' counts and shares take in part of that weight.", "The empty d shell of Sr is projected on for the shares, and not for the counts.", "The d shell of Sr is wide enough to take in part of the neighbours' states, so its weight at the Fermi level can be too high."], "structure": {"cell": {"a": 5.805, "c": 5.864}, "sites": [["Sr", "2d", "1/3", "2/3", 0.1748], ["Pd", "6i", 0.1698, 0.8302, 0.6906], ["Ge", "1a", 0, 0, 0]], "relaxed_in": "r²SCAN", "starting_structure": "a calculated one from the Alexandria database"}, "values": {"filled_shells": {"Pd 4d": {"electrons_per_atom": 9.5, "centre_eV": -2.64, "lower_mark_eV": -4.1, "upper_mark_eV": -1.2}, "Ge 4s": {"electrons_per_atom": 1.5, "centre_eV": -9.18, "lower_mark_eV": -9.9, "upper_mark_eV": -2.2}, "Ge 4p": {"electrons_per_atom": 2.7, "centre_eV": -4.0, "lower_mark_eV": -5.2, "upper_mark_eV": -1.2}}, "states_at_the_fermi_level_per_eV_per_atom": 0.28, "mean_states_per_eV_per_atom_in_ranges_from_the_fermi_level": {"−1.5 to 0 eV": 0.87, "−0.3 to 0 eV": 0.27, "0 to 0.3 eV": 0.29, "0 to 1.5 eV": 0.33}, "shares_at_the_fermi_level_percent": {"Pd 4d": 32, "Sr 4d": 19, "Ge 4p": 13, "Ge 4s": 2, "the rest": 34}, "states_at_the_fermi_level_per_eV_per_atom_of_its_element": {"Sr 4d": 0.24, "Pd 4d": 0.13, "Ge 4s": 0.06, "Ge 4p": 0.33}}, "ground_state": {"method": "r²SCAN", "program": "our DFT code", "energy_above_hull_meV_per_atom": 51, "magnetic_order": "none"}, "notes_on_the_results": {"notes": ["Within 1.5 eV of the Fermi level the density of states, per eV and atom and averaged over about 0.1 eV, is highest (1.90) at −1.40 eV. Within 1.5 eV of the Fermi level it is lowest (0.062) at +1.20 eV.", "The remaining notes are on the crystal's structure and ground state.", "The crystal lies 51 meV per atom above another structure of this formula, one built by analogy with a form of Ac₂Pd₆Ge, in space group Fm-3m."]}, "run_times": {"this_property": ["Our DFT code, r²SCAN single point with density of states, 2 runs (9 atoms, 294 k-points, 1,859-point k-mesh for the density of states): 22 to 30 s each on 16 vCPUs (Intel Xeon).", "Of these, the runs added for the analysis of the shells (methods run: r²SCAN) used 5.9 vCPU-minutes.", "Of these, the runs added for the analysis of the Fermi level (methods run: r²SCAN) used 8.0 vCPU-minutes.", "A calculation may also rest on runs that weren't added for it."]}}